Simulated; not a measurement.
{"subject": "A step of wet etching: the Hf–O bond of HfF₃–OHf(OH)₃, attacked in water by H₃O⁺ (hydrolysis), with 3 further water molecules", "context": "The cluster is a free molecule that stands for one site of HfO₂, with no lattice to hold it. A metal starts with at most four neighbours here, fewer than it has in many solids, and so may react far more easily than its film. Its levels include its uptake of water, which is taken to be fast, so they aren't like for like with a nonmetal's. It can take up only the case's own few waters, which it shares with any second metal, so it may still have too few. The etchant is met in acid baths. Clusters and etchants are crossed systematically, so this needn't be a workable etch, and one step's rate isn't a film's etch rate.", "cluster_smiles": "[OH][Hf]([OH])([OH])[O:2][Hf:1]([F])([F])[F]", "etchant_smiles": "[OH3+:3]", "numbered_atoms": "1 is the centre, 2 leaves it, and 3 or an atom like it attacks. Protons on N, O, S and halogens are free to move, so the names are of the starting forms.", "total_charge": 1, "method": {"search": "A learned potential (OrbMol-v2), with a correction for the solvent that we fitted to DFT, searched at random for the complexes, intermediates and saddles, with protons passing directly or by way of the other molecules. It kept only paths on which the named etchant breaks the named bond, though a water may bind the centre too, and which leave the cluster's other bonds whole. So an attack by another of the molecules, on another bond or on a capping group may be faster. It also left out structures with a further bridge to a metal, which can be much lower. Most of that search ran on a quicker network that we taught to copy the potential, which then refined the lowest. A second search tried more of the waters on each metal, and other ways of sharing them and their protons, at the minima and saddles of the likelier paths, and a third did so again at those that then seemed to decide the barrier. DFT converged those that seemed clearly lower, and ωB97M-V chose among them. B3LYP-D4 binds each of a metal's ligands about 10 kJ/mol more weakly than ωB97M-V. That, and its liking for H₃O⁺, were then allowed for in choosing those forms, the paths and the side wells. All structures are closed shells, so no path by way of radicals, or of the solid's own electrons and holes, was searched.", "structures_and_vibrations": "B3LYP-D4 in PySCF, in a C-PCM continuum of water with SMD's radii (but at least 2 Å for metals), then converged the lowest candidates, followed each saddle downhill to both its ends by relaxations in short steps, and gave the vibrations, by differences of its forces. Its basis is def2-SVP on H to F, and def2-TZVP on heavier atoms without the main groups' f functions, with diffuse functions on N, chalcogens and halogens. Every structure, vibration and energy here is from DFT or beyond. ", "energies": "Final energies are single points by PySCF, in the def2-TZVPD basis with density fitting, in SMD's continuum of water at 25 °C, with SMD18's radii for Br and I and at least 2 Å for each metal. Elements past Kr have def2's scalar-relativistic core potentials, and there is no other relativity, no spin–orbit coupling and no counterpoise correction. The second continuum is C-PCM, with 1.2 times the van der Waals radii (1.32 Å for H, and at least 2.4 Å for metals) and no surface tensions. The values in a vacuum are on the same structures. There most ions with two or more negative charges don't bind their last electrons, which only the basis holds in. CCSD(T) is a composite estimate of its basis limit in a vacuum, with ωB97M-V's solvation energy added: Hartree–Fock in quadruple zeta, MP2's correlation extrapolated from triple and quadruple zeta (both by PySCF), and Psi4's DLPNO-CCSD(T) less its local MP2 in triple zeta, with its normal cut-offs, but for a tight one on pairs and looser ones on triples. The bases are jun-cc-pV(n+d)Z for H, B to F and Al to Cl, cc-pwCVnZ for the d block, and aug-cc-pwCVnZ less its highest diffuse shell for the heavier p block, with core potentials from Cu on. The d block's outer cores and the heavier p block's d shells are correlated, and other cores are frozen. On 14 small reactions of ours, the local approximation was 0.014 eV (0.6% of their mean size) from canonical CCSD(T) on average, and at most 0.04 eV (3%), and bound every complex a little too weakly.", "charges_and_bond_orders": "Charges, Wiberg's bond orders (both in intrinsic atomic orbitals) and frontier levels are ωB97M-V's in SMD. Atoms are numbered by their lines in that point's own structure, and angles are in degrees.", "free_energies": "A free energy adds to each method's energy the zero-point and thermal terms of a rigid rotor and harmonic oscillator, with Grimme's free-rotor entropy for soft modes, at 1 mol/L. Each state is the lowest arrangement that was found for it, with no symmetry number or entropy of conformers, so values are for one bond. Changes of conformer and of hydrogen bonds, the moves of protons away from an intermediate's centre or within the reactants' and products' complexes, and a metal's uptake of water are all taken to be fast.", "barriers_and_rates": "The barrier is the largest rise in free energy along the path, from the separate reactants, their complex, or any intermediate that is reached before that rise's top. B3LYP-D4, with estimated thermal terms, judges which minima off the path are so reached. But where such a minimum seemed deep enough to raise the barrier, and its way in lay within about 30 kJ/mol of that top, ωB97M-V at 25 °C settles it for all methods. Every method's barrier is along the path that is lowest by ωB97M-V, which needn't be its own lowest. Rates are Eyring's, with no tunnelling or recrossing. The continuum is that of pure water at 25 °C at every temperature, which is a rough stand-in for a hot or concentrated bath, and its own entropy is counted in the energy. Bringing molecules together costs a gas's entropy here, so a barrier from the separate reactants probably grows too fast with temperature, by roughly 15 kJ/mol in 100 K, and these rates give no reliable activation energy."}, "known_errors": "These calculations missed their check against measurements, in every method. On 31 measured rates of molecules in water, ωB97M-V's barriers are 13 kJ/mol (17%) off on average, which is over a hundredfold in rate. It orders 49 of 53 clearly different pairs of molecules' rates rightly, but its differences are about as far off as the measured ones are large. Against 19 etch rates of Si, Ge and their compounds, each taken as one site's barrier, it's 27 kJ/mol (30%) off, and orders only 16 of 21 clear pairs rightly, so it doesn't predict selectivities. Its 22 activation energies are 30 kJ/mol (51%) too low on average. No molecule tested an oxidation, fluoride's attack on Si, or any bond of Si or Ge but Si–O, and nothing tested HfO₂, ZrO₂, a low-k film or any III–V compound but AlN. For metals, ωB97M-V's barriers are 15 kJ/mol (29%) too low on average for eight exchanges on dissolved Al and Ga. Against nine etch rates of metals' oxides they are 44 (54%) too low, and order only 8 of 14 clear pairs rightly. Water's own path also runs in such a bath, so a barrier above water's doesn't mean that this etchant slows the step. In our own tests, three new searches in place of the one, with an earlier and less thorough way of following them up, moved 102 barriers by 4 kJ/mol (6%) on average, 13 of them by over 10, and by at most 26. Converging and vibrating the structures again in a triple-zeta basis on every atom moved 21 smaller cases' barriers by 1.2 kJ/mol (1.4%) on average, and by at most 4. The forces leave out the grid's response. Adding it, on a finer grid, moved 34 structures' free energies by 0.3 kJ/mol on average (0.4% of a typical barrier), and by at most 3.", "separate_reactants": {"about": "The zero of every level is the cluster alone at 1 mol/L, and the etchant together with its waters at 1 mol/L, each in the continuum. Its metal has taken up no more water there, so the other levels include any that it then binds.", "cluster": {"centre": "Hf6", "centre's_charge": 2.06, "centre's_neighbours": [{"atoms": "Hf6–O5", "group": "O(Hf), which leaves", "length_ang": 1.922, "bond_order": 1.01, "charge": -0.85, "hydrogen_bonds_accepted": 0}, {"atoms": "Hf6–F7", "group": "F", "length_ang": 1.956, "bond_order": 0.73, "charge": -0.57, "hydrogen_bonds_accepted": 0, "angle_from_the_leaving_atom": 108}, {"atoms": "Hf6–F8", "group": "F", "length_ang": 1.958, "bond_order": 0.73, "charge": -0.56, "hydrogen_bonds_accepted": 0, "angle_from_the_leaving_atom": 108}, {"atoms": "Hf6–F9", "group": "F", "length_ang": 1.957, "bond_order": 0.73, "charge": -0.56, "hydrogen_bonds_accepted": 0, "angle_from_the_leaving_atom": 107}], "highest_filled_eV": -11.268, "lowest_empty_eV": 0.466, "imaginary_modes_counted_as_real_per_cm": ["18i"]}, "etchant_with_its_waters": {"molecules": "H₃O⁺ + 3 H₂O", "highest_filled_eV": -12.24, "imaginary_modes_counted_as_real_per_cm": ["30i"]}}, "mechanism": "hydrolysis, in which the metal's uptake of water isn't counted as a step of its own", "lowest_path_found": [{"point": "the reactants' complex", "molecules": "Hf₂H₁₂O₈F₃⁺", "free_energy_at_25_C_kJ_per_mol": {"ωB97M-V": -155.4, "PBE0-D3(BJ)": -121.8, "r²SCAN-D4": -140.9, "LC-ωPBE-D3(BJ)": -148.1, "ωB97M-V in C-PCM": -191.1}, "energy_without_thermal_terms_by_ωB97M-V_kJ_per_mol": -231.9, "centre": "Hf6", "centre's_charge": 1.91, "centre's_neighbours": [{"atoms": "Hf6–O5", "group": "OH(Hf), which leaves", "length_ang": 2.147, "bond_order": 0.5, "charge": -0.81, "hydrogen_bonds_accepted": 0}, {"atoms": "Hf6–F7", "group": "F", "length_ang": 1.977, "bond_order": 0.71, "charge": -0.57, "hydrogen_bonds_accepted": 0, "angle_from_the_leaving_atom": 94}, {"atoms": "Hf6–F8", "group": "F", "length_ang": 1.977, "bond_order": 0.71, "charge": -0.57, "hydrogen_bonds_accepted": 0, "angle_from_the_leaving_atom": 94}, {"atoms": "Hf6–F9", "group": "F", "length_ang": 1.982, "bond_order": 0.7, "charge": -0.57, "hydrogen_bonds_accepted": 0, "angle_from_the_leaving_atom": 164}, {"atoms": "Hf6–O10", "group": "OH₂", "length_ang": 2.223, "bond_order": 0.39, "charge": -0.72, "hydrogen_bonds_accepted": 0, "angle_from_the_leaving_atom": 83}, {"atoms": "Hf6–O13", "group": "OH₂", "length_ang": 2.23, "bond_order": 0.38, "charge": -0.72, "hydrogen_bonds_accepted": 0, "angle_from_the_leaving_atom": 83}], "imaginary_modes_counted_as_real_per_cm": ["22i"]}, {"point": "saddle 1", "what": "Between the two ends of its descents, Hf6–O5 breaks.", "unstable_mode_per_cm": "111i", "that_mode_mostly_changes": ["O5–Hf6"], "free_energy_at_25_C_kJ_per_mol": {"ωB97M-V": -83.4, "PBE0-D3(BJ)": -57.0, "r²SCAN-D4": -74.6, "LC-ωPBE-D3(BJ)": -76.9, "ωB97M-V in C-PCM": -112.2}, "energy_without_thermal_terms_by_ωB97M-V_kJ_per_mol": -157.6, "centre": "Hf6", "centre's_charge": 1.97, "centre's_neighbours": [{"atoms": "Hf6–O5", "group": "OH₂(Hf), which leaves", "length_ang": 3.056, "bond_order": 0.07, "charge": -0.68, "hydrogen_bonds_accepted": 0}, {"atoms": "Hf6–O4", "group": "OH₂", "length_ang": 2.206, "bond_order": 0.41, "charge": -0.72, "hydrogen_bonds_accepted": 0, "angle_from_the_leaving_atom": 81}, {"atoms": "Hf6–F7", "group": "F", "length_ang": 1.974, "bond_order": 0.72, "charge": -0.56, "hydrogen_bonds_accepted": 0, "angle_from_the_leaving_atom": 88}, {"atoms": "Hf6–F8", "group": "F", "length_ang": 1.993, "bond_order": 0.65, "charge": -0.58, "hydrogen_bonds_accepted": 0, "angle_from_the_leaving_atom": 61}, {"atoms": "Hf6–F9", "group": "F", "length_ang": 1.951, "bond_order": 0.77, "charge": -0.54, "hydrogen_bonds_accepted": 0, "angle_from_the_leaving_atom": 173}, {"atoms": "Hf6–O13", "group": "OH", "length_ang": 2.028, "bond_order": 0.72, "charge": -0.84, "hydrogen_bonds_accepted": 1, "angle_from_the_leaving_atom": 74}]}, {"point": "the products' complex", "molecules": "HfH₆O₃F₃⁺ + HfH₆O₅", "free_energy_at_25_C_kJ_per_mol": {"ωB97M-V": -108.1, "PBE0-D3(BJ)": -88.1, "r²SCAN-D4": -103.5, "LC-ωPBE-D3(BJ)": -105.0, "ωB97M-V in C-PCM": -137.6}, "energy_without_thermal_terms_by_ωB97M-V_kJ_per_mol": -181.5, "centre": "Hf6", "centre's_charge": 1.91, "centre's_neighbours": [{"atoms": "Hf6–O5", "group": "OH(Hf), which leaves", "length_ang": 4.183, "bond_order": 0, "charge": -0.81, "hydrogen_bonds_accepted": 1}, {"atoms": "Hf6–F7", "group": "F", "length_ang": 1.972, "bond_order": 0.71, "charge": -0.56, "hydrogen_bonds_accepted": 0}, {"atoms": "Hf6–F8", "group": "F", "length_ang": 1.973, "bond_order": 0.71, "charge": -0.56, "hydrogen_bonds_accepted": 0}, {"atoms": "Hf6–F9", "group": "F", "length_ang": 1.973, "bond_order": 0.71, "charge": -0.56, "hydrogen_bonds_accepted": 0}, {"atoms": "Hf6–O10", "group": "OH₂", "length_ang": 2.201, "bond_order": 0.42, "charge": -0.72, "hydrogen_bonds_accepted": 0}, {"atoms": "Hf6–O11", "group": "OH₂", "length_ang": 2.192, "bond_order": 0.43, "charge": -0.72, "hydrogen_bonds_accepted": 0}, {"atoms": "Hf6–O13", "group": "OH₂", "length_ang": 2.207, "bond_order": 0.41, "charge": -0.71, "hydrogen_bonds_accepted": 0}]}], "barrier": {"at_25_C_kJ_per_mol": {"ωB97M-V": 72.0, "PBE0-D3(BJ)": 64.8, "r²SCAN-D4": 66.3, "LC-ωPBE-D3(BJ)": 71.2, "ωB97M-V in C-PCM": 78.9}, "range_over_the_methods_kJ_per_mol": 14.1, "that_range_as_percent_of_ωB97M-V's_barrier": 20, "by_ωB97M-V_it_runs": "from the reactants' complex to saddle 1", "its_parts_by_ωB97M-V_kJ_per_mol": {"energy_in_a_vacuum": 55.1, "the_continuum": 19.1, "zero_point_energy": -3.6, "thermal_enthalpy": -1.7, "minus_T_times_entropy": 3.0}, "the_same_rise_by_the_structures'_B3LYP-D4_kJ_per_mol": 60.8}, "rates": [{"celsius": 25, "barrier_by_ωB97M-V_kJ_per_mol": 72.0, "log10_of_the_rate_per_second_with_1_mol_per_L_of_etchant": {"ωB97M-V": 0.2, "PBE0-D3(BJ)": 1.4, "r²SCAN-D4": 1.2, "LC-ωPBE-D3(BJ)": 0.3, "ωB97M-V in C-PCM": -1.0}}, {"celsius": 80, "barrier_by_ωB97M-V_kJ_per_mol": 72.5, "log10_of_the_rate_per_second_with_1_mol_per_L_of_etchant": {"ωB97M-V": 2.1, "PBE0-D3(BJ)": 3.2, "r²SCAN-D4": 3.0, "LC-ωPBE-D3(BJ)": 2.3, "ωB97M-V in C-PCM": 1.1}}, {"celsius": 160, "barrier_by_ωB97M-V_kJ_per_mol": 73.2, "log10_of_the_rate_per_second_with_1_mol_per_L_of_etchant": {"ωB97M-V": 4.1, "PBE0-D3(BJ)": 5.0, "r²SCAN-D4": 4.8, "LC-ωPBE-D3(BJ)": 4.2, "ωB97M-V in C-PCM": 3.3}}], "net_reaction": {"about": "That bond's reaction with the neutral reagent, between separate molecules in the continuum with no explicit water, each at 1 mol/L but for water, which is pure. Against eight measured equilibria, ωB97M-V's net reactions are 28 kJ/mol (109%) too favourable for the four in which HF replaces a borate's OH, and 6 (47%) off on average for the rest.", "smiles": "O + [OH][Hf]([OH])([OH])[O][Hf]([F])([F])[F] >> [OH][Hf]([F])([F])[F] + [OH][Hf]([OH])([OH])[OH]", "free_energy_at_25_C_kJ_per_mol": {"ωB97M-V": 10.1, "PBE0-D3(BJ)": 11.7, "r²SCAN-D4": 10.5, "LC-ωPBE-D3(BJ)": 10.4, "CCSD(T)": 15.8, "ωB97M-V in C-PCM": 14.4}, "energy_without_thermal_terms_by_ωB97M-V_kJ_per_mol": 38.2}, "starts_in_the_search": 12480, "series": ["MF₃–OM(OH)₃, in which what changes is the element M", "HfF₃–OHf(OH)₃ with each etchant"], "structures_ang": {"the separate cluster": ["O 0.570 2.279 -0.109", "Hf -0.566 0.738 -0.627", "O -0.339 0.314 -2.553", "O -2.470 1.109 -0.211", "O 0.005 -0.851 0.437", "Hf 1.151 -1.967 1.503", "F 2.471 -0.810 2.366", "F 2.003 -3.261 0.305", "F 0.029 -2.851 2.841", "H 0.276 3.171 0.126", "H 0.057 0.878 -3.232", "H -3.187 1.251 -0.846"], "the reactants' complex": ["O -0.689 1.745 -0.938", "Hf -1.244 -0.169 -0.570", "O -1.608 0.148 1.416", "O -0.572 -0.871 -2.651", "O 0.829 -0.672 -0.179", "Hf 2.367 0.235 1.014", "F 2.810 -1.438 1.969", "F 3.762 -0.035 -0.361", "F 3.414 1.460 2.167", "O 0.702 0.571 2.447", "O -1.427 -2.435 -0.211", "O -3.059 -0.267 -1.303", "O 1.684 2.090 -0.019", "H -1.208 2.452 -1.346", "H -2.189 -0.428 1.933", "H -1.155 -0.692 -3.407", "H -0.257 0.416 2.124", "H 0.334 -0.687 -2.948", "H 1.803 2.951 0.411", "H -2.312 -2.815 -0.087", "H -0.848 -2.858 0.445", "H -3.729 -0.646 -1.881", "H 1.148 -1.469 -0.634", "H 0.701 1.350 3.025", "H 0.744 2.066 -0.414"], "saddle 1": ["O -1.694 0.902 0.805", "Hf -1.521 -0.568 -0.609", "O 0.040 -1.559 0.625", "O 0.374 1.485 2.160", "O 0.396 0.602 -1.211", "Hf 2.243 1.628 0.996", "F 3.695 1.693 -0.340", "F 1.163 2.934 -0.052", "F 3.233 2.402 2.488", "O -2.814 -1.924 0.065", "O -0.540 -1.960 -2.147", "O -2.588 0.174 -2.058", "O 2.277 -0.395 1.133", "H -2.281 1.662 0.686", "H -0.201 -2.164 1.343", "H -0.493 1.264 1.640", "H 0.307 1.570 -1.292", "H 0.379 0.931 2.957", "H 0.938 -1.132 0.848", "H -1.032 -2.186 -2.953", "H -0.115 -2.777 -1.838", "H -2.955 0.500 -2.885", "H 0.896 0.300 -1.986", "H -2.730 -2.484 0.849", "H 3.024 -0.899 0.776"], "the products' complex": ["O -1.608 1.093 0.058", "Hf -1.599 -0.800 -0.684", "O -0.357 -1.904 0.451", "O -3.326 -1.029 0.810", "O -0.177 -0.360 -2.078", "Hf 2.619 1.166 0.634", "F 3.358 2.762 -0.259", "F 2.816 1.837 2.478", "F 4.327 0.178 0.622", "O 0.697 2.166 0.250", "O 2.161 0.035 -1.188", "O -2.878 -1.700 -1.912", "O 1.408 -0.403 1.603", "H -2.314 1.473 0.601", "H -0.164 -2.847 0.352", "H -3.824 -1.863 0.836", "H 0.671 2.987 -0.267", "H -3.208 -0.746 1.732", "H 0.751 -1.033 1.148", "H 2.713 -0.712 -1.468", "H 1.214 -0.107 -1.580", "H -3.841 -1.613 -1.936", "H -0.359 0.021 -2.949", "H -0.238 1.744 0.207", "H 1.158 -0.345 2.539"]}, "run_times": ["search by a learned potential (OrbMol-v2) plus a model of solvation (25 atoms): 808 s on 32 vCPUs (AMD EPYC).", "convergence of saddles, with the descents to their ends, by B3LYP-D4 in C-PCM water, in PySCF, 2 runs (25 atoms): 674 to 1,089 s each on 16 vCPUs (AMD EPYC, Intel Xeon).", "relaxation of the lowest candidates by B3LYP-D4 in C-PCM water, in PySCF, 3 runs (25 atoms): 543 to 707 s each on 16 vCPUs (AMD EPYC).", "search by a learned potential (OrbMol-v2) plus a model of solvation, 5 runs (12 to 25 atoms): 88 to 827 s each on 16 vCPUs (AMD EPYC, Intel Xeon).", "vibrations by B3LYP-D4 in C-PCM water, in PySCF, 4 runs (25 atoms): 615 to 875 s each on 32 vCPUs (AMD EPYC).", "def2-TZVPD single points in PySCF, in four functionals in SMD water, and in ωB97M-V also in C-PCM and a vacuum, 5 runs (25 atoms): 673 to 879 s each on 8 vCPUs (AMD EPYC, Intel Xeon).", "relaxation of the lowest candidates by B3LYP-D4 in C-PCM water, in PySCF (12 atoms): 713 s on 8 vCPUs (AMD EPYC).", "vibrations by B3LYP-D4 in C-PCM water, in PySCF (12 atoms): 223 s on 16 vCPUs (AMD EPYC).", "relaxation of the lowest candidates by B3LYP-D4 in C-PCM water, in PySCF, 4 runs (3 to 13 atoms): 17 to 189 s each on 4 vCPUs (AMD EPYC, Intel Xeon).", "vibrations by B3LYP-D4 in C-PCM water, in PySCF, 4 runs (3 to 13 atoms): 7 to 174 s each on 4 vCPUs (AMD EPYC, Intel Xeon).", "search by a learned potential (OrbMol-v2) plus a model of solvation, 3 runs (3 to 9 atoms): 10 to 290 s each on 4 vCPUs (AMD EPYC).", "def2-TZVPD single points in PySCF, in four functionals in SMD water, and in ωB97M-V also in C-PCM and a vacuum, 5 runs (3 to 13 atoms): 18 to 436 s each on 4 vCPUs (AMD EPYC, Intel Xeon)."]}